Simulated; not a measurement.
{"formula": "RbKCa2Sb2", "space_group": "P4mm", "property": "phonon spectrum", "method": {"name": "harmonic phonons by finite displacements in r²SCAN+rVV10", "program": "The DFT code for the forces and phonopy 4.13 for the interpolation, with our own scripts for the force constants and sums", "known_error": "In our tests of r²SCAN on insulators without moments, the highest optical frequency at Γ, without any longitudinal shift, was typically 1.3% from the measured one (91 crystals) and the entropy at 298 K 1.2% (62), with nine in ten within about 6 and 4%, but one soft polar mode was 30% too low."}, "notes": ["The force constants are from frozen waves at 7 distinct wavevectors, on a superlattice that is at least 15 Å across.", "The LO–TO splitting is from Born charges and ε∞ found by perturbation theory with r²SCAN.", "The sums over the modes are given whether or not the crystal survives to each temperature, and leave out anharmonicity and thermal expansion.", "An instability between the calculated wavevectors could be missed, as could a weak one to a uniform strain.", "The Debye temperature is that of a Debye spectrum with the same mean frequency, and can lie far from the usual one, which rests on the sound waves.", "The dispersion's lines are in the reciprocal axes of the conventional cell, and run from Γ up to the wave that doubles the primitive cell. A point with * is interpolated, which is least sure for the lowest branches, and can make a real mode imaginary. At ζ = 0 the longitudinal modes have their shift for that direction.", "The values leave out spin–orbit coupling.", "The remaining notes are on the crystal's structure and ground state.", "The gap in r²SCAN+rVV10 is typically 20 to 30% too narrow, by our tests."], "structure": {"cell": {"a": 5.326, "c": 8.325}, "sites": [["Rb", "1a", 0, 0, 0], ["K", "1b", 0.5, 0.5, 0.2687], ["Ca", "2c", 0.5, 0, 0.6345], ["Sb", "1a", 0, 0, 0.4344], ["Sb", "1b", 0.5, 0.5, 0.8367]], "relaxed_in": "r²SCAN+rVV10", "starting_structure": "a calculated one from the Open Quantum Materials Database"}, "values": {"has_imaginary_modes": false, "highest_frequency_cm-1": 237, "optical_frequencies_at_gamma_cm-1": [51, 51, 66, 66, 82, 82, 87, 104, 105, 137, 172, 172, 191, 207, 207], "frequencies_at_zone_boundary_cm-1": {"Z": [20, 20, 45, 45, 58, 68, 68, 68, 82, 82, 95, 129, 137, 172, 172, 198, 206, 206], "M": [34, 34, 69, 69, 71, 80, 81, 81, 89, 100, 108, 108, 142, 145, 163, 163, 236, 237], "A": [45, 45, 56, 56, 56, 65, 86, 86, 101, 108, 108, 112, 142, 145, 163, 163, 233, 233], "R": [48, 48, 51, 57, 58, 59, 65, 71, 91, 91, 110, 117, 162, 162, 189, 191, 201, 204], "X": [48, 54, 56, 57, 60, 65, 68, 72, 88, 101, 102, 104, 162, 162, 189, 191, 200, 204]}, "dispersion_cm-1": {"(ζ, 0, 0)": {"ζ = 0": [0, 0, 0, 51, 60, 66, 72, 83, 83, 87, 103, 105, 137, 172, 191, 200, 207, 207], "ζ = 1/8*": [12, 17, 26, 52, 60, 65, 71, 82, 85, 88, 103, 106, 139, 174, 187, 200, 205, 208], "ζ = 1/4*": [27, 32, 47, 54, 61, 63, 69, 80, 87, 94, 103, 106, 144, 178, 180, 199, 202, 207], "ζ = 3/8*": [43, 44, 55, 57, 62, 63, 69, 75, 87, 99, 102, 105, 152, 171, 184, 197, 200, 206], "ζ = 1/2": [48, 54, 56, 57, 60, 65, 68, 72, 88, 101, 102, 104, 162, 162, 189, 191, 200, 204]}, "(ζ, ζ, 0)": {"ζ = 0": [0, 0, 0, 51, 60, 66, 72, 83, 83, 87, 103, 105, 137, 172, 191, 200, 207, 207], "ζ = 1/8*": [17, 26, 35, 49, 59, 67, 72, 84, 86, 88, 103, 106, 140, 170, 185, 199, 204, 213], "ζ = 1/4*": [35, 41, 50, 53, 60, 71, 78, 85, 88, 95, 102, 107, 145, 165, 174, 180, 216, 223], "ζ = 3/8*": [36, 37, 60, 64, 68, 77, 81, 84, 88, 100, 103, 108, 145, 156, 162, 166, 230, 233], "ζ = 1/2": [34, 34, 69, 69, 71, 80, 81, 81, 89, 100, 108, 108, 142, 145, 163, 163, 236, 237]}, "(0, 0, ζ)": {"ζ = 0": [0, 0, 0, 51, 51, 66, 66, 83, 83, 90, 104, 126, 137, 172, 172, 197, 207, 207], "ζ = 1/8*": [7, 7, 16, 51, 51, 66, 66, 82, 82, 89, 102, 126, 137, 172, 172, 197, 207, 207], "ζ = 1/4*": [13, 13, 32, 48, 48, 67, 67, 82, 82, 85, 97, 128, 137, 172, 172, 197, 207, 207], "ζ = 3/8*": [18, 18, 46, 46, 47, 68, 68, 76, 82, 82, 95, 129, 137, 172, 172, 198, 207, 207], "ζ = 1/2": [20, 20, 45, 45, 58, 68, 68, 68, 82, 82, 95, 129, 137, 172, 172, 198, 206, 206]}}, "density_of_states": {"bin_width_cm-1": 20, "percent_of_modes": [1, 5, 20, 16, 14, 11, 1, 6, 11, 6, 7, 4]}, "mean_frequency_cm-1": 109, "mean_frequency_by_element_cm-1": {"Rb": 61, "K": 77, "Ca": 170, "Sb": 88}, "debye_temperature_of_the_mean_frequency_K": 209, "widest_gap_cm-1": 8, "branch_groups": [{"branches": 12, "range_cm-1": [0, 129], "kinetic_energy_percent": {"Sb": 45, "Rb": 25, "K": 24}}, {"branches": 6, "range_cm-1": [137, 237], "kinetic_energy_percent": {"Ca": 89}}], "zero_point_energy_meV_per_atom": 20.3, "vibrational_free_energy_meV_per_atom": {"50 K": 19, "100 K": 11, "200 K": -19, "298 K": -60, "600 K": -231, "1000 K": -518}, "vibrational_entropy_J_per_K_mol_atoms": {"50 K": 8.8, "100 K": 20.4, "200 K": 35.6, "298 K": 45.1, "600 K": 62.3, "1000 K": 75.0}, "isochoric_heat_capacity_J_per_K_mol_atoms": {"50 K": 13.0, "100 K": 19.9, "200 K": 23.4, "298 K": 24.2, "600 K": 24.8, "1000 K": 24.9}, "isochoric_specific_heat_at_298_K_J_per_g_K": 0.324, "mean_on_site_force_constant_N_per_m": {"Rb": 21, "K": 15, "Ca": 73, "Sb": 67}, "rms_displacement_along_one_axis_at_298_K_Å": {"Rb": 0.181, "K": 0.212, "Ca": 0.126, "Sb": 0.126}, "rms_displacement_along_one_axis_at_0_K_Å": {"Rb": 0.06, "K": 0.079, "Ca": 0.055, "Sb": 0.044}, "rms_displacement_by_axis_at_298_K_Å": {"Rb": {"c": 0.151, "perpendicular to c": 0.194}, "K": {"c": 0.164, "perpendicular to c": 0.232}, "Ca": {"c": 0.146, "perpendicular to c": 0.115}, "Sb": {"c": 0.131, "perpendicular to c": 0.123}}}, "ground_state": {"method": "r²SCAN+rVV10", "program": "dft", "energy_above_hull_meV_per_atom": 8, "magnetic_order": "none"}, "notes_on_the_results": {"notes": ["The optical frequencies at Γ are without the shift of the longitudinal modes, which takes none above the highest.", "The zone's boundary is listed only where a wave doubles the cell. The softest mode there has 65% of its kinetic energy on Sb, 20% on Ca and 15% on Rb, and moves the atoms mostly perpendicular to c."]}, "run_times": {"this_property": ["r²SCAN+rVV10 single point, 11 runs (6 atoms, 128 k-points): 24 to 42 s each on 4 vCPUs (Intel Xeon), summing to 5.5 min.", "r²SCAN+rVV10 single point, 34 runs: from 8 s (12 atoms, 64 k-points) to 59 s (24 atoms, 32 k-points) on 16 vCPUs, summing to 12 min.", "r²SCAN DFPT permittivity and Born charges with their ground state (6 atoms, 64 k-points, further k-points of its own for the field's response): 26 s on 4 vCPUs (Intel Xeon).", "phonopy, phonon spectrum and thermal properties from given force constants (6 atoms): 2 s on 4 vCPUs (AMD EPYC).", "phonopy, phonon density of states from given force constants (6 atoms): 2 s on 4 vCPUs (AMD EPYC).", "phonopy, phonon dispersion from given force constants (6 atoms): 2 s on 4 vCPUs (AMD EPYC).", "Together these used 3.6 vCPU-hours."]}}